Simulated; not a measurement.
{"formula": "TiAs2O7", "space_group": "C2/c", "property": "point defect", "of": {"defect": "F on O's site", "site": ["O", "8f", 0.1059, 0.1817, 0.13]}, "method": {"name": "HSE06 supercell at one k-point, with the atoms held where r²SCAN left them after a search in PBEsol, and corrected for its size", "program": "VASP 6.6.1, with our DFT code for the band gap and the permittivities, and pydefect 0.10.1 for the correction", "known_error": "Twenty donors' levels were 0.13 eV from measured ones on average, but the eight deeper than 0.1 eV were 0.3 off and the worst 1.2."}, "notes": ["Only the nearest neighbours are listed, so longer bonds may be left out.", "In such a compound of Ti, HSE06's gap may be too wide as well as too narrow, and the levels' depths err with it.", "The remaining notes are on the crystal's structure and ground state.", "In a wide-gap oxide of Ti, V, Nb, Ta, Mo or W, the gap in r²SCAN is typically 0 to 15% below the measured edge of absorption, by our tests."], "caution": "Some of these results are doubtful; see the notes after them.", "structure": {"cell": {"a": 6.903, "b": 7.973, "c": 9.459, "beta": 103.96}, "sites": [["Ti", "4a", 0, 0, 0], ["As", "8f", 0.1945, 0.3664, 0.1988], ["O", "4e", 0, 0.4716, 0.25], ["O", "8f", 0.1059, 0.1817, 0.13], ["O", "8f", 0.1296, 0.1607, 0.6466], ["O", "8f", 0.2408, 0.0086, 0.9228]], "relaxed_in": "r²SCAN", "starting_structure": "a measured one from the Crystallography Open Database"}, "values": {"host_band_gap_eV": 4.58, "stable_charges": [1, -1], "transition_levels": [{"charges": "+1/-1", "above_valence_band_eV": 3.43, "below_conduction_band_eV": 1.15}]}, "ground_state": {"method": "r²SCAN", "program": "our DFT code", "energy_above_hull_meV_per_atom": 0, "magnetic_order": "none"}, "notes_on_the_results": {"notes": ["Charges from +1 to −1 were calculated, in a supercell of 80 atoms whose images lie 10.3 Å apart. There, at one mean-value k-point, away from Γ, VASP relaxed 13 defect structures with PBEsol, and then, with r²SCAN, the best at each charge that the defect held. A relaxation stops, often at its first step in the second functional, once it is predicted to gain under 4 meV more in the first or 8 meV in the second, and that gain is counted. One that runs out of steps may have up to 50 meV left. The size correction (after Kumagai and Oba) uses a static permittivity of 14 to 21 by axis. Of three sites it is on the one that is lowest at a charge of +1, by 0.05 and 0.06 eV in PBEsol. Its other charges were started only there, and on another site its levels may differ. Of the four sites that O has, only three were calculated.", "VASP then ran HSE06 on four of the defect's structures and on the perfect cell, with the atoms held. Those are the states that were stable in r²SCAN or might become so, and the hybrid hasn't tested any other charge. The valence-band top is the perfect cell's highest level, moved by r²SCAN's step from its k-point to the true top, and the gap of 4.6 eV is HSE06's by our DFT code.", "As the Fermi level rises through the gap, the defect's charge goes from +1 to −1. (+1/−1) lies 3.43 eV above the valence-band top and 1.15 eV below the conduction-band bottom. It takes more than one electron at once (negative U), and there the charge 0 lies 0.52 eV higher.", "Counting from the valence-band top, the study from r²SCAN's energies, in the same gap, has (+1/−1) at 3.31 eV.", "At a charge of +1, it has 1 As at 1.76 Å and 1 Ti at 2.30 Å, where O had 1 As at 1.67 Å and 1 Ti at 1.93 Å. At a charge of −1, it has 1 Ti at 1.87 Å, where O had 1 As at 1.67 Å and 1 Ti at 1.93 Å (of which 1 As is now 2.38 Å away), and lies 0.8 Å off the site.", "Another form of this crystal is 5 meV per atom lower, so this one may be unstable to a distortion that this supercell can't hold."]}, "run_times": {"this_property": ["Our DFT code, r²SCAN single point (20 atoms, 45 k-points): 10 s on 4 vCPUs (AMD EPYC).", "Our DFT code, HSE06 single point with band energies (20 atoms, 30 k-points, bands at 3 k-points): 74 s on 16 vCPUs (AMD EPYC).", "Our DFT code, r²SCAN single point with band energies (20 atoms, 75 k-points, bands at 4 k-points): 29 s on 4 vCPUs (AMD EPYC).", "Our DFT code, r²SCAN DFPT Γ-point phonons, permittivity and Born charges with their ground state (20 atoms, 45 k-points, further k-points of its own for the field's response): 58 s on 16 vCPUs (AMD EPYC).", "pydefect, finite-size charge corrections, 17 runs: 2 to 5 s each on 4 vCPUs (AMD EPYC), summing to 49 s.", "Its runs, timed or not, include those on the perfect crystal, and the semilocal search for the defect's structures."]}}